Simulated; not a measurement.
{"formula": "C44H30N4", "space_group": "P-1", "property": "Bader charges", "method": {"name": "r²SCAN+rVV10, with Bader's analysis of the density", "program": "our DFT code", "known_error": "In our tests on over 100 crystals, our DFT code's and VASP's mean charges of an element differed by 0.01 e in the median, and by about 0.3 e at most, in perchlorates, where our DFT code's match a calculation with all the electrons."}, "notes": ["Sites are numbered by element in the order of the structure's list, and are given only where an element's atoms differ by 0.05 e or more.", "A Bader charge is not an oxidation state: in a salt it's usually smaller, and in an alloy it also counts how the atoms share the space.", "Our own script averages the atoms' charges, and gives any maximum of the density on a bond between two like atoms of a non-metal or metalloid to those atoms."], "caution": "The crystal's structure or ground state is in some doubt; see the notes after the results.", "structure": {"cell": {"a": 6.344, "b": 10.25, "c": 11.969, "alpha": 93.02, "beta": 100.18, "gamma": 101.14}, "sites": [["C", "2i", 0.0238, 0.3078, 0.0559], ["C", "2i", 0.0188, 0.2885, 0.7096], ["C", "2i", 0.0328, 0.8361, 0.5813], ["C", "2i", 0.0481, 0.7621, 0.0509], ["C", "2i", 0.0619, 0.8092, 0.4691], ["C", "2i", 0.1001, 0.2841, 0.6128], ["C", "2i", 0.1079, 0.6171, 0.8998], ["C", "2i", 0.1521, 0.2502, 0.3805], ["C", "2i", 0.1719, 0.3891, 0.3885], ["C", "2i", 0.1621, 0.951, 0.7803], ["C", "2i", 0.1721, 0.9324, 0.6625], ["C", "2i", 0.1909, 0.8043, 0.3132], ["C", "2i", 0.2507, 0.7553, 0.1169], ["C", "2i", 0.311, 0.6114, 0.9634], ["C", "2i", 0.3071, 0.1958, 0.3346], ["C", "2i", 0.3435, 0.4713, 0.3526], ["C", "2i", 0.3271, 0.8268, 0.2322], ["C", "2i", 0.3422, 0.0438, 0.8325], ["C", "2i", 0.381, 0.6789, 0.0714], ["C", "2i", 0.4774, 0.2779, 0.2975], ["C", "2i", 0.4963, 0.4156, 0.3067], ["C", "2i", 0.468, 0.0861, 0.7484], ["H", "2i", 0.0522, 0.1768, 0.9155], ["H", "2i", 0.0499, 0.4324, 0.4218], ["H", "2i", 0.0509, 0.564, 0.8158], ["H", "2i", 0.0377, 0.8959, 0.8201], ["H", "2i", 0.0916, 0.3482, 0.7888], ["H", "2i", 0.182, 0.3029, 0.1057], ["H", "2i", 0.2552, 0.3366, 0.5975], ["H", "2i", 0.2933, 0.0886, 0.3298], ["H", "2i", 0.3554, 0.5786, 0.3597], ["H", "2i", 0.4158, 0.5542, 0.9292], ["H", "2i", 0.389, 0.0775, 0.9219], ["H", "2i", 0.414, 0.0222, 0.5726], ["H", "2i", 0.3696, 0.5209, 0.7217], ["H", "2i", 0.4044, 0.7654, 0.739], ["H", "2i", 0.5381, 0.6727, 0.1219], ["N", "2i", 0.2363, 0.8629, 0.4223], ["N", "2i", 0.3577, 0.0176, 0.6468]], "relaxed_in": "r²SCAN+rVV10", "starting_structure": "a measured one from the Crystallography Open Database"}, "values": {"mean_charges_e": {"C": 0.06, "H": 0.09, "N": -1.28}, "charges_of_unlike_sites_e": {"C1": -0.04, "C2": -0.08, "C3": 0.03, "C4": -0.05, "C5": 0.5, "C6": -0.07, "C7": -0.03, "C8": -0.02, "C9": -0.04, "C10": -0.04, "C11": 0.44, "C12": 0.49, "C13": -0.01, "C14": -0.04, "C15": -0.04, "C16": -0.04, "C17": 0.01, "C18": -0.05, "C19": -0.05, "C20": -0.04, "C21": -0.05, "C22": 0.44, "H1": 0.05, "H2": 0.05, "H3": 0.05, "H4": 0.1, "H5": 0.06, "H6": 0.06, "H7": 0.08, "H8": 0.07, "H9": 0.06, "H10": 0.04, "H11": 0.08, "H12": 0.51, "H13": 0.03, "H14": 0.06, "H15": 0.04, "N1": -1.24, "N2": -1.32}, "mean_basin_volumes_Å3": {"C": 10.8, "H": 6.3, "N": 14.5}}, "ground_state": {"method": "r²SCAN+rVV10", "program": "our DFT code", "energy_above_hull_meV_per_atom": 196, "magnetic_order": "none"}, "notes_on_the_results": {"notes": ["The basins leave out 4% of the cell, where the density is under 0.001 electrons per bohr³.", "The remaining notes are on the crystal's structure and ground state.", "Its volume ends 6% smaller than in the measured structure from which it began. The calculation leaves out thermal and zero-point expansion.", "In our tests on crystals of molecules, so narrow a gap in r²SCAN+rVV10 was typically 25 to 40% narrower than HSE06's, which may itself be too narrow."]}, "run_times": {"this_property": ["Our DFT code, r²SCAN+rVV10 single point with Bader charges (78 atoms, 60 k-points): 78 s on 16 vCPUs (Intel Xeon)."]}}